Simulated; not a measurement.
{"step": "CH3C(O)2CHC(CH2)O* + O* → CH3C(O)2CHC(CH)O* + OH*", "face": "Ru(10-11)", "about": "Part of a network of reactions for the thermal atomic layer deposition of Ru on itself. The slab was cut from the crystal at rev-vdW-DF2's lattice (a = 2.711, c = 4.276 Å), and is 6.5 Å thick, with its lowest 50% of atoms held. In rev-vdW-DF2 its surface energy is 10% above that of the lowest face that was tried, (0001). In rev-vdW-DF2's tests of this slab with Cl, CO and an adatom, a finer k-mesh than the energies' moved an energy of adsorption by up to 0.02 eV (1.0%), a wider cell (where the site was the same) by 0.008 eV (0.4%), and more held layers by 0.09 eV (4.8%), where the percentages are of those energies' mean size.", "method": "Plane-wave PAW DFT in our DFT code. rev-vdW-DF2 made the structures and vibrations, from starts that learned potentials proposed, and r²SCAN+rVV10, optB88-vdW and RPBE are single points on those structures. optB88-vdW is close kin to rev-vdW-DF2, so their agreement shows little, and RPBE has no dispersion, so it binds large fragments too weakly. A star marks what is adsorbed. Each fragment is alone in its cell on a clean face, where a film that grows is crowded and rough. Energies are electronic, with no zero-point energy unless they say so. The slab is Ru56, with its lowest 28 atoms held, in a cell of 0.93 nm² by 25 Å, with a dipole correction. Its k-mesh is 2×2 shifted for structures and 3×3 for energies, which are extrapolated from a Gaussian smearing of 0.2 eV. Each energy had a search for lower electronic states. rev-vdW-DF2's also tested for a magnet, and the other methods have spin only where it found one. Wavenumbers are with the slab held still, so by the reduced mass the stretch of a bond to one of its atoms is too low, by up to about half where that atom is much the lighter. Reactants and products are each at their lowest found, and apart, from runs that aren't among those timed here. Atoms count as bonded within 1.22 times the sum of their covalent radii plus 0.1 Å, and hollows of different stacking aren't told apart.", "search": "The learned potential PET-MAD began 18 scans and 40 guesses with the bonds half made, and refined the lowest, which it also tried at 24 other places. Another learned potential climbed from 32 copies of the lowest tops. DFT tried 4 of the lowest paths, and a lower one may exist. Moves between sites and conformers are taken to be faster than the step. One calculator jumped between all these structures, which is the likely cause of any warning on its trajectory's energy.", "known_errors": ["Against 15 barriers of small molecules on Ru, Rh, Ir and NiAl, derived from measurements (three are those of functionals that match molecular beams, one of them RPBE), the mean absolute error was 0.41 eV (46% of the mean size) in rev-vdW-DF2, 0.50 (55%) in r²SCAN+rVV10, 0.35 (39%) in optB88-vdW and 0.16 (18%) in RPBE. On average rev-vdW-DF2 put the 7 from the gas 0.56 eV (77%) too low, the 5 splittings on the surface 0.29 eV (31%) too low and the 3 recombinations 0.28 eV (22%) too high. In rev-vdW-DF2, 29 differences between them of over 0.2 eV (0.87 on average) were 58% off, and 86% had the right sign. So rev-vdW-DF2 missed our pass mark (0.2 eV and 25%, with differences under 50% off and 85% right in sign). RPBE met it. Trends between faces are barely tested. No measured case had a halogen, a precursor or a large ligand, or was on Mo or a silicide.", "A random 162 steps were searched again on PET-MAD alone, about three times as hard and from another seed. In rev-vdW-DF2 its top was over 0.1 eV lower (about 14% of a typical barrier) in 24, and that much higher in 11. Only 10 of the lower ones were converged saddles that lead to the products, and those were at most 0.5 eV lower.", "As a test of the program alone, VASP made r²SCAN+rVV10 single points on the same structures for 1099 steps of smaller fragments without spin. Its barriers differed from our DFT code's by a mean 0.004 eV (0.6% of their mean size), and by at most 0.03."], "outcome": "The top is a saddle that was converged on DFT's forces, with a negative curvature along its mode. DFT relaxations from its two sides gave the structures before and after it. Those could stop at 0.05 eV/Å, so either may be a shelf and no true minimum.", "top_above_the_reactants_eV": {"rev-vdW-DF2": 1.59, "r²SCAN+rVV10": 1.61, "optB88-vdW": 1.69, "RPBE": 1.82, "range": "0.23 eV, 14% of their mean size (0.10 eV without RPBE)"}, "reaction_energy_eV": {"rev-vdW-DF2": 0.65, "r²SCAN+rVV10": 0.62, "optB88-vdW": 0.78, "RPBE": 0.92, "range": "0.30 eV, 40% of their mean size (0.16 eV without RPBE)", "signs": "agree"}, "rates": {"about": "By transition-state theory, at kT/h over the highest in free energy of the top and the two sides, with no tunnelling, diffusion or count of equivalent paths. Where two fragments meet, a constant is per site, and is to be multiplied by both coverages. The adsorbate's atoms vibrate harmonically on a rigid slab, with imaginary modes and those under 50 cm⁻¹ raised to that, which understates the entropy of what is loosely bound.", "°C": [200, 300, 400], "forward": {"rev-vdW-DF2_zero_point_change_to_the_top_eV": -0.16, "rev-vdW-DF2_prefactor_over_the_top_at_300_°C_per_s": "4.7e+12", "log10_rate_constant_per_s": {"rev-vdW-DF2": [-2.6, 0.1, 2.0], "r²SCAN+rVV10": [-2.9, -0.1, 1.8], "optB88-vdW": [-3.7, -0.8, 1.2], "RPBE": [-5.0, -1.9, 0.3], "range": [2.4, 2.0, 1.7], "range_without_RPBE": [1.1, 0.9, 0.8]}}, "backward": {"rev-vdW-DF2_zero_point_change_to_the_top_eV": -0.09, "rev-vdW-DF2_prefactor_over_the_top_at_300_°C_per_s": "3.8e+12", "log10_rate_constant_per_s": {"rev-vdW-DF2": [3.6, 5.2, 6.3], "r²SCAN+rVV10": [2.9, 4.6, 5.8], "optB88-vdW": [3.8, 5.3, 6.4], "RPBE": [4.0, 5.5, 6.5], "range": [1.1, 0.9, 0.7], "range_without_RPBE": [0.9, 0.7, 0.6]}}}, "in_rev-vdW-DF2": {"apart": {"CH3C(O)2CHC(CH2)O*": "C to 1 Ru (×2); O to 1 Ru; O to 2 Ru (×2)", "O*": "O to 3 Ru", "CH3C(O)2CHC(CH)O*": "C to 2 Ru; C to 1 Ru (×2); O to 2 Ru (×3)", "OH*": "O to 3 Ru"}, "along_the_path": {"before": {"eV_against_the_top_on_the_structures_mesh": -0.67, "parting_C1–H2_Å": 1.1, "forming_H2–O15_Å": 2.05, "bonded": "C to 2 Ru; C to 1 Ru (×2); O to 2 Ru (×3); O to 1 Ru"}, "top": {"eV_against_the_top_on_the_structures_mesh": 0.0, "parting_C1–H2_Å": 1.45, "forming_H2–O15_Å": 1.27, "bonded": "C to 2 Ru; C to 1 Ru (×2); O to 2 Ru (×3); O to 1 Ru"}, "after": {"eV_against_the_top_on_the_structures_mesh": -0.46, "parting_C1–H2_Å": 2.21, "forming_H2–O15_Å": 0.99, "bonded": "C to 2 Ru; C to 1 Ru (×2); O to 2 Ru (×3); O to 1 Ru"}}, "at_the_top": {"bonds_to_the_slab_Å": {"C1–Ru(s)": [2.2, 2.27], "C4–Ru(s)": [2.11], "O5–Ru(s)": [2.15, 2.19], "C6–Ru(s)": [2.19], "O13–Ru(s)": [2.06, 2.09], "O14–Ru(s)": [2.03], "O15–Ru(s)": [1.99, 2.01]}, "own_bonds_Å": {"C1–C4": 1.47, "C4–O5": 1.37, "C4–C6": 1.44, "C6–C8": 1.52, "C8–C9": 1.52, "C8–O13": 1.45, "C8–O14": 1.42}, "bader_charge_e": -2.35, "bader_charges_e": {"C1": -0.4, "C4": 0.47, "O5": -0.99, "C6": -0.12, "C8": 0.92, "C9": 0.04, "O13": -0.95, "O14": -0.96, "O15": -0.91}, "work_function_eV": {"clean": 5.2, "with_it": 4.72}, "d_band_centre_of_the_bonded_atoms_when_clean_eV": -1.38, "largest_move_of_a_slab_atom_Å": 0.2, "wavenumbers_cm-1": "1587i 140 152 188 200 219 230 275 311 324 355 378 401 418 464 487 520 531 586 600 626 667 729 788 803 836 857 926 1037 1054 1073 1114 1150 1162 1244 1258 1345 1363 1423 1428 2956 2972 3033 3036 3041", "structure_Å": "C1 0.00 0.00 1.66; H2 -1.42 0.30 1.55; H3 0.25 -0.84 2.33; C4 0.78 1.22 1.92; O5 0.23 2.43 1.62; C6 2.19 1.01 2.16; H7 2.43 0.08 2.68; C8 3.36 1.98 2.22; C9 3.75 2.38 3.63; H10 4.61 3.07 3.58; H11 4.03 1.49 4.21; H12 2.91 2.89 4.12; O13 3.11 3.20 1.49; O14 4.45 1.30 1.62; O15 -2.66 0.55 1.40; Ru(s) -0.65 -0.73 -0.31; Ru(s) 1.60 0.48 0.12; Ru(s) -0.61 2.05 -0.32; Ru(s) 1.55 3.39 0.15; Ru(s) 4.20 3.37 -0.29; Ru(s) 4.19 0.65 -0.29; Ru(s) -3.28 2.01 0.16; Ru(s) -3.26 -0.81 0.09"}}, "run_times": ["a search for a fragment's poses with the learned potential PET-MAD (70 atoms): 568 s on 16 vCPUs (AMD EPYC).", "a search for a step's saddles with the learned potential PET-MAD (71 atoms): 423 s on 16 vCPUs (AMD EPYC).", "rev-vdW-DF2 search for a saddle and its ends in our DFT code, with the learned potential PET-MAD choosing the steps, 2 runs (71 atoms): 530 to 1,020 s each on 16 vCPUs (AMD EPYC, Intel Xeon).", "rev-vdW-DF2 relaxation of a slab in our DFT code (56 atoms): 27 s on 16 vCPUs (AMD EPYC).", "rev-vdW-DF2 single point on a slab in our DFT code, with a search for lower electronic states, 3 runs (56 to 71 atoms): 19 to 386 s each on 16 vCPUs (AMD EPYC).", "r²SCAN+rVV10 single point on a slab in our DFT code, with a search for lower electronic states, 2 runs (56 to 71 atoms): 107 to 166 s each on 16 vCPUs (AMD EPYC).", "optB88-vdW single point on a slab in our DFT code, with a search for lower electronic states, 2 runs (56 to 71 atoms): 68 to 174 s each on 16 vCPUs (Intel Xeon).", "RPBE single point on a slab in our DFT code, with a search for lower electronic states, 2 runs (56 to 71 atoms): 29 to 111 s each on 16 vCPUs (AMD EPYC, Intel Xeon).", "searches for saddles and their ends with a learned potential, and not DFT (71 atoms): 23 s on one shared H100.", "rev-vdW-DF2 force constants of an adsorbate by finite differences in our DFT code, 3 runs (71 atoms): 343 to 672 s each on 16 vCPUs (AMD EPYC, Intel Xeon)."]}